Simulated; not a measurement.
{"formula": "Zn3BeTe4", "space_group": "P-43m", "property": "second-order optical susceptibility", "method": {"name": "r²SCAN perturbation theory to third order, for the electrons at low frequency with the ions held, on the structure from r²SCAN+rVV10", "program": "The DFT code, with our own scripts for the figures over directions", "known_error": "In our tests on 17 crystals with gaps over 1.5 eV in r²SCAN, a main entry was typically 15% from the one measured with infrared light and at worst 3 times it, in NaNO₂, and small entries were far rougher."}, "notes": ["The response has local fields but no excitons, and keeps r²SCAN's own gap, which is about 2.3 eV on its k-mesh, though a mesh can miss the band edges.", "d is half of χ⁽²⁾, in Voigt's notation with x, y and z along a, b and c. Symmetry, and Kleinman's at low frequency, gives the entries that aren't listed, and all change sign in the inverted crystal.", "A powder's d is Kurtz and Perry's root mean square over orientations, which ignores phase matching. The largest d is a size, without its sign.", "Miller's ratio is the powder's d over the cube of the mean linear susceptibility.", "A direction in square brackets is a lattice vector's.", "The values leave out spin–orbit coupling.", "The remaining notes are on the crystal's structure and ground state.", "The gap in r²SCAN+rVV10 is typically 20 to 30% too narrow, by our tests.", "With spin–orbit coupling a gap in r²SCAN+rVV10 is usually too narrow, so it needn't be nearer the real one than the gap without."], "structure": {"cell": {"a": 5.972}, "sites": [["Zn", "3c", 0, 0.5, 0.5], ["Be", "1a", 0, 0, 0], ["Te", "4e", 0.2393, 0.2393, 0.2393]], "relaxed_in": "r²SCAN+rVV10", "starting_structure": "a calculated one, made by putting other elements into a structure from the Materials Project or the Crystallography Open Database and relaxing it with the learned potential PET-OMat"}, "values": {"powder_d_pm_per_V": 29.5, "largest_d_with_pump_and_harmonic_polarised_alike_pm_per_V": 40.4, "light_polarised_for_that_d": "along [111]", "d_pm_per_V": {"d14": 35.0}, "refractive_index": 2.754, "miller_ratio_pm_per_V": 0.104}, "ground_state": {"method": "r²SCAN+rVV10", "program": "dft", "energy_above_hull_meV_per_atom": 12, "magnetic_order": "none"}, "run_times": {"this_property": ["r²SCAN DFPT Raman tensors and χ⁽²⁾ with their ground state (8 atoms, 4×4×4 k-mesh, 7×7×7 k-mesh for the density and further k-points of its own for the field's response): 25 s on 16 vCPUs (AMD EPYC 9R45)."]}}